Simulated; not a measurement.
{"material": "amorphous Cu₅₆B₂₂P₂₂", "family": "amorphous metals", "design": {"base": "Cu", "second": "P", "second_percent": 22, "third": "B", "third_percent": 22, "fourth": null, "fourth_percent": 0}, "nominal_atomic_percent": {"B": 22.0, "Cu": 56.0, "P": 22.0}, "method": "One cell of this glass, which learned potentials quenched from the melt and DFT then relaxed. One cell's values scatter about the glass's. So fast a quench leaves more disorder than a real glass has, and the composition may really crystallise or unmix. VASP then calculated the cells in r²SCAN at one k-point, without spin. A learned potential proposes how the ions follow a strain, and directions in which it slides are pinned. That can leave one cell's modulus a fifth too high. The moduli are Voigt's averages, an upper bound. Neighbours are counted within the mean of their solid-angle shells, and their means are over the atoms. The mean bond length averages each kind of bond's median. The formation energy is from the elements' crystals and molecules, with no correction.", "check_against_measurements": {"summary": "Against measurements on amorphous metals, this method's mean error, and its root-mean-square error in a change, were: density 3% high and 9% (31 cases); Young's modulus 9% low and 17% (58 cases, and 2 with no value). Over amorphous materials of all sorts, they were 1% high and 2% for 50 bond lengths, and 1% high and 13% for 53 coordination numbers. No formation energy or thermal conductivity was compared. Magnetisations were compared almost only for alloys rich in Fe, Co and Ni. The spins start parallel, so a dilute alloy can keep a moment here and really be no ferromagnet, as Co₄₅Y₅₅ did, with 0.12 T.", "properties": {"density": {"bar": "missed, with an error in a change of 9%, against a bar of 5.5% and 80% for predicting no change", "least_change_taken_as_resolved": "10%"}, "Young's modulus": {"bar": "missed, with an error in a change of 17% (20% among films), against a bar of 11% and 81% for predicting no change", "least_change_taken_as_resolved": "22%"}}}, "caution": "Some of these results are doubtful; see the notes after them.", "atoms_in_the_cell": {"B": 22, "Cu": 56, "P": 22}, "density_g_per_cm3": 5.857, "mean_coordination": 9.38, "mean_bond_length_angstrom": 2.387, "formation_energy_ev_per_atom": 0.139, "failures": ["It gave no elastic constants. The learned potential, which proposes the ions' moves, kept sliding into other minima."], "structure_from_the_learned_potential": {"cubic_cell_side_angstrom": 10.957, "positions_angstrom": {"B": [[9.939, 0.207, 0.952], [1.977, 4.536, 4.602], [0.343, 2.867, 7.112], [8.371, 7.035, 1.269], [2.586, 7.78, 5.017], [9.27, 7.718, 6.079], [1.885, 5.113, 8.74], [1.604, 5.58, 7.051], [0.216, 4.834, 4.54], [3.857, 8.792, 5.042], [1.114, 8.549, 4.746], [10.873, 1.631, 8.13], [10.666, 9.602, 1.201], [6.893, 4.259, 5.2], [1.658, 3.931, 7.511], [8.264, 8.467, 0.504], [1.432, 4.7, 10.473], [8.812, 9.928, 1.108], [0.829, 4.243, 6.055], [8.837, 8.438, 4.637], [10.461, 8.065, 4.745], [2.382, 5.996, 10.072]], "Cu": [[4.159, 10.742, 8.404], [7.735, 8.186, 9.348], [10.865, 1.079, 6.04], [6.419, 7.363, 0.38], [9.401, 4.06, 3.379], [1.04, 7.14, 8.352], [10.489, 2.019, 1.9], [1.556, 0.67, 9.211], [7.278, 7.018, 3.119], [10.797, 6.279, 6.118], [0.007, 9.523, 8.198], [5.661, 8.39, 7.79], [5.456, 0.435, 10.776], [4.436, 10.403, 2.259], [6.519, 4.332, 8.765], [9.271, 8.507, 2.635], [10.375, 6.344, 3.263], [3.618, 7.547, 9.309], [5.597, 1.972, 8.766], [4.839, 6.233, 2.562], [7.133, 7.694, 5.579], [0.708, 3.229, 9.155], [4.783, 2.041, 4.579], [4.1, 5.072, 9.212], [9.378, 9.872, 10.062], [2.637, 7.363, 0.664], [7.692, 6.317, 7.695], [6.708, 9.668, 1.531], [9.753, 10.393, 4.444], [3.447, 9.705, 10.834], [6.338, 2.677, 6.529], [7.313, 9.628, 4.023], [6.237, 2.297, 1.758], [2.765, 3.018, 5.928], [7.413, 2.415, 4.178], [3.699, 10.835, 5.608], [4.963, 6.13, 6.826], [6.479, 0.385, 5.552], [8.377, 0.528, 2.587], [2.127, 9.072, 6.586], [0.907, 4.108, 2.679], [4.434, 2.84, 0.03], [0.902, 8.84, 10.528], [3.189, 2.84, 8.582], [3.191, 4.938, 0.705], [2.512, 0.91, 3.163], [8.531, 5.709, 5.184], [6.707, 4.489, 3.031], [10.347, 1.545, 10.314], [1.973, 2.561, 0.151], [9.85, 3.433, 5.723], [8.034, 0.945, 0.161], [1.016, 9.823, 2.967], [1.072, 0.239, 0.843], [3.013, 8.279, 3.067], [8.776, 3.546, 0.131]], "P": [[4.555, 3.958, 2.168], [9.695, 1.772, 4.045], [2.284, 9.415, 8.775], [0.038, 3.87, 0.485], [4.627, 8.272, 1.462], [6.141, 0.561, 3.259], [5.504, 9.272, 5.707], [2.895, 6.0, 5.66], [5.839, 6.552, 9.146], [6.758, 2.752, 10.519], [5.931, 5.894, 4.751], [7.985, 4.166, 6.869], [0.622, 7.948, 1.72], [8.383, 5.266, 1.665], [3.254, 0.85, 0.863], [6.398, 10.227, 9.006], [9.67, 7.594, 7.934], [9.488, 0.377, 8.3], [2.912, 3.153, 3.537], [4.263, 1.68, 6.919], [1.444, 10.684, 4.988], [7.384, 0.686, 7.61]]}}, "structure_relaxed_by_dft": {"cubic_cell_side_angstrom": 10.828, "positions_angstrom": {"B": [[9.856, 0.19, 0.846], [1.948, 4.503, 4.474], [0.323, 2.864, 6.94], [8.37, 6.913, 1.389], [2.438, 7.786, 4.924], [9.047, 7.625, 6.206], [1.947, 5.034, 8.594], [1.58, 5.55, 6.951], [0.175, 4.812, 4.422], [3.745, 8.792, 4.864], [0.953, 8.583, 4.906], [10.82, 1.594, 7.989], [10.53, 9.455, 1.232], [6.673, 4.235, 5.189], [1.59, 3.929, 7.346], [8.173, 8.35, 0.614], [1.482, 4.59, 10.317], [8.717, 9.832, 1.065], [0.739, 4.258, 5.957], [8.554, 8.129, 4.642], [10.174, 8.13, 4.952], [2.544, 5.822, 9.93]], "Cu": [[4.205, 10.471, 8.126], [7.72, 7.938, 9.381], [10.693, 1.078, 5.947], [6.421, 7.09, 0.512], [9.29, 3.988, 3.235], [1.123, 7.093, 8.281], [10.42, 2.008, 1.793], [1.595, 0.629, 9.076], [7.256, 6.907, 3.246], [10.815, 6.384, 5.929], [0.096, 9.454, 8.076], [5.644, 8.344, 7.83], [5.365, 0.407, 10.608], [4.278, 10.203, 2.338], [6.695, 4.275, 8.724], [9.08, 8.503, 2.669], [10.174, 6.289, 3.108], [3.67, 7.395, 9.16], [5.418, 2.032, 8.723], [4.788, 6.14, 2.558], [6.895, 7.532, 5.672], [0.582, 3.267, 8.994], [4.865, 2.281, 4.583], [4.242, 4.935, 9.131], [9.152, 9.819, 9.836], [2.639, 7.228, 0.61], [7.798, 6.247, 7.622], [6.578, 9.56, 1.5], [9.552, 10.196, 4.486], [3.457, 9.566, 10.685], [6.318, 2.618, 6.556], [7.062, 9.418, 4.004], [6.248, 2.238, 1.78], [2.627, 2.885, 5.84], [7.394, 2.403, 4.239], [3.618, 0.075, 5.323], [4.806, 6.267, 6.826], [6.332, 0.373, 5.48], [8.206, 0.454, 2.599], [2.326, 9.125, 6.523], [0.904, 4.123, 2.583], [4.403, 2.776, 0.092], [0.845, 8.689, 10.42], [3.074, 2.904, 8.448], [3.118, 4.791, 0.776], [2.335, 0.907, 3.03], [8.525, 5.668, 5.078], [6.717, 4.427, 3.038], [10.222, 1.481, 10.1], [1.9, 2.513, 0.122], [9.686, 3.348, 5.567], [7.939, 0.931, 0.215], [0.964, 9.6, 2.939], [1.083, 0.197, 0.83], [2.989, 8.104, 2.961], [8.707, 3.597, 10.629]], "P": [[4.565, 3.875, 2.196], [9.585, 1.724, 3.911], [2.3, 9.228, 8.706], [0.008, 3.938, 0.439], [4.619, 8.129, 1.384], [5.955, 0.554, 3.252], [5.321, 9.166, 5.713], [2.824, 6.002, 5.514], [5.923, 6.429, 9.092], [6.695, 2.698, 10.415], [5.642, 5.792, 4.734], [7.921, 4.142, 6.733], [0.651, 7.74, 1.678], [8.219, 5.115, 1.496], [3.235, 0.825, 0.817], [6.493, 10.135, 8.964], [9.641, 7.542, 8.028], [9.406, 0.359, 8.026], [2.894, 3.088, 3.494], [4.193, 1.695, 6.889], [1.345, 10.612, 4.899], [7.327, 0.67, 7.458]]}}, "notes_on_the_results": {"known_limit": "The mean bond length averages each kind of bond's median length, by their numbers. So it isn't a true mean, and can't show a tail of long bonds. This method's moduli of metallic glasses are probably too high for r²SCAN, because DFT's stresses are taken along the ions' moves that a learned potential proposes. "}, "run_times": ["melt and quench on the learned potential PET-MAD-S 1.6, 6 runs (100 atoms): 4,266 to 4,724 s each on 4 vCPUs (Intel Xeon).", "r²SCAN relaxation in VASP, 6 runs (100 atoms): 1,124 to 5,772 s each on 16 vCPUs (AMD EPYC, Intel Xeon).", "r²SCAN elastic constants in VASP, 3 runs (100 atoms): 1,864 to 2,524 s each on 16 vCPUs (AMD EPYC, Intel Xeon).", "r²SCAN elastic constants in VASP, with no result, 2 runs: 283 to 394 s each on 16 vCPUs (AMD EPYC, Intel Xeon)."]}